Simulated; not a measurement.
{"formula": "Gd2Pd2Pb", "space_group": "P4/mbm", "property": "relaxed structure and formation energy", "method": {"name": "r²SCAN", "program": "dft", "known_error": "On alloys and other crystals with few anions or none in our tests, it missed measured formation enthalpies by 0.05 eV per atom and volumes by 1.5% on average. Its competing phases and elements may have used one too. Put on one zero, their energies agreed within 0.13 meV per atom in nine of ten, but about one magnetic run in fifty ended in another state."}, "notes": ["A learned potential took the relaxation's first steps, and DFT finished it. No distortion of lower symmetry was looked for, except any that an order of spins or orbitals brings, so the crystal may be unstable against one.", "The values with spin–orbit coupling rest on a further run, with no atom moved and the spins started along c. All the others leave it out.", "The hull is built from a list of measured and predicted phases of these elements, in the same method. Most of those were relaxed by a learned potential and then loosely by DFT, which in a few left the potential's cell as it was.", "In our tests the cohesive energies of 22 transition metals missed by 0.4 eV per atom on average, and a compound carries its elements' errors in proportion.", "Without spin–orbit coupling, which lowers free atoms of Tl, Pb, Bi and Po, the cohesive energy is too high.", "The states at the Fermi level are averaged over about 0.1 eV.", "Our list of phases has no other structure of this formula, so none was compared.", "r²SCAN can choose the wrong magnetic order in a metal."], "caution": "Some of these results are doubtful; see the notes after them.", "structure": {"cell": {"a": 7.824, "c": 3.74}, "sites": [["Gd", "4g", 0.1743, 0.6743, 0], ["Pd", "4h", 0.3749, 0.8749, 0.5], ["Pb", "2b", 0, 0, 0.5]], "relaxed_in": "r²SCAN", "before_relaxation": {"source": "a measured one from the Crystallography Open Database", "space_group": "P4/mbm", "cell": {"a": 7.783, "c": 3.721}, "sites": [["Gd", "4g", 0.1746, 0.6746, 0], ["Pd", "4h", 0.3762, 0.8762, 0.5], ["Pb", "2b", 0, 0, 0.5]]}}, "values": {"formation_energy_eV_per_atom": -0.85, "energy_above_hull_meV_per_atom": 0, "cohesive_energy_eV_per_atom": 4.66, "band_gap_eV": 0.0, "states_at_fermi_level_per_eV_per_atom": 0.5, "unenhanced_sommerfeld_coefficient_mJ_per_K2_per_mol_of_atoms": 1.18, "density_g_per_cm3": 10.66, "volume_Å3_per_atom": 22.89, "magnetic_order": "antiferromagnetic", "kind_of_order_is_decided_in_this_method": false, "net_moment_μB_per_formula_unit": 0.0, "formation_energy_with_spin_orbit_eV_per_atom": -0.85, "band_gap_with_spin_orbit_eV": 0.0, "states_at_fermi_level_with_spin_orbit_per_eV_per_atom": 0.52, "dimensions_of_bonding": 3, "is_polar": false, "nearest_neighbours_Å": {"Pd–Pd": 2.77, "Gd–Pd": 2.9, "Pd–Pb": 3.09}, "neighbours": {"Gd": "6 Pd (2 at 2.90 and 4 at 3.02 Å), 4 Pb at 3.44 Å and 2 Gd at 3.74 Å", "Pd": "1 Pd at 2.77 Å, 6 Gd (2 at 2.90 and 4 at 3.02 Å) and 2 Pb at 3.09 Å", "Pb": "4 Pd at 3.09 Å, 8 Gd at 3.44 Å and 2 Pb at 3.74 Å"}, "lowest_mixture_of_other_formulas": [{"formula": "GdPdPb", "space_group": "P-62m", "share_of_atoms": 0.45, "formation_energy_eV_per_atom": -0.777, "structure_is_by_analogy": true}, {"formula": "Gd3Pd4", "space_group": "R-3", "share_of_atoms": 0.438, "formation_energy_eV_per_atom": -0.864, "structure_is_by_analogy": true}, {"formula": "Gd5Pb4", "space_group": "Pnma", "share_of_atoms": 0.113, "formation_energy_eV_per_atom": -0.706, "structure_is_by_analogy": true}], "energy_above_that_mixture_meV_per_atom": -43}, "measured": ["Measured at an unlisted temperature: a = 7.783 Å and c = 3.721 Å (Journal of Alloys and Compounds 370, 217, 2004; COD 1532874). The relaxed volume is 1.6% larger. In the measured cell, the relaxed fractional coordinates put every atom within 0.02 Å of its measured place.", "The measured magnetic order is antiferromagnetic (quoted by Menouer et al., Scientific Reports, 2021).", "A real order can be non-collinear, or repeat over a longer distance than any of the few arrangements that are calculated.", "Measured: volume 22.54 Å³/atom (diffraction)."], "notes_on_the_results": {"notes": ["The formation energy is relative to ferromagnetic hcp Gd, fcc Pd (ferromagnetic in r²SCAN, unlike the real metal; the moments lower it by about 10 meV per atom) and fcc Pb.", "The relaxed crystal is itself among the listed phases, and the Materials Project or the COD lists a sample in its space group.", "The magnetic order is undecided, since the lowest states are too close to rank with confidence."]}, "run_times": {"relaxation_and_ground_state": ["r²SCAN single point, 5 runs (10 atoms, spin-polarised): from 18 s (63 k-points) to 50 s (192 k-points, light settings) on 4 vCPUs (AMD EPYC), summing to 2.6 min.", "r²SCAN single point, 11 runs (spin-polarised): from 17 s to 55 s (both of those: 10 atoms, 512 k-points) on 16 vCPUs (AMD EPYC), summing to 5.2 min.", "r²SCAN relaxation, 4 runs (10 atoms, spin-polarised): from 24 s (160 k-points, 5 steps) to 87 s (512 k-points, 5 steps) on 16 vCPUs (AMD EPYC), summing to 3.6 min.", "r²SCAN single point with band energies (20 atoms, 256 k-points, bands at 91 k-points, spin-polarised): 82 s on 16 vCPUs (AMD EPYC).", "r²SCAN single point with density of states (20 atoms, 45 k-points, 360-point k-mesh for the density of states, spin-polarised): 35 s on 16 vCPUs (AMD EPYC).", "r²SCAN+SOC single point with density of states (20 atoms, 45 k-points, 360-point k-mesh for the density of states): 16 min on 16 vCPUs (AMD EPYC).", "Together these used 7.2 vCPU-hours."]}}